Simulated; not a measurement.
{"formula": "Hf2CuAu", "space_group": "P4mm", "property": "surface energy and work function", "of": {"face": "(1 0 1)", "terminations": ["Hf, with Hf at 0.59 Å and Au at 1.34 Å beneath it as cut", "Cu, with Au at 0.82 Å beneath it as cut"]}, "method": {"name": "r²SCAN on a slab", "program": "dft", "known_error": "In our r²SCAN tests, work functions were 0.2 eV too low on average and up to 0.7 (37 faces of 16 crystals), and five elements' mean surface energies within 21% of measurement; compounds' are untested."}, "notes": ["The surface stress is rough: in our test on one face of a metal, it went from 0.8 to 1.9 N/m with the mesh and the thickness.", "The cut breaks 16.5 Hf–Hf (3.06 to 3.38 Å), 12.4 Hf–Au (2.85 to 3.47 Å), 12.4 Hf–Cu (2.78 to 2.98 Å) and 8.3 Cu–Au (2.78 Å) bonds per nm², for the two new faces together.", "The slab's two sides differ, so its energy and stress are their means, and any pair of numbers is in the order of the terminations.", "The slab is bare and stoichiometric. A learned potential (PET-OMat) chose its cut and starting positions, from which r²SCAN relaxed it, with its middle held. A reconstruction may have been missed, and no other thickness was tried.", "The values leave out spin–orbit coupling."], "values": {"mean_surface_energy_J_per_m2": 1.99, "work_function_eV": [3.66, 4.26], "mean_tensile_surface_stress_averaged_over_directions_N_per_m": 2.0, "outer_atoms_move_out_from_slab_middle_A": [{"Hf": -0.17}, {"Cu": -0.24}]}, "structure": {"cell": {"a": 3.376, "c": 6.326}, "sites": [["Hf", "1a", 0, 0, 0], ["Hf", "1b", 0.5, 0.5, 0.303], ["Cu", "1a", 0, 0, 0.5294], ["Au", "1b", 0.5, 0.5, 0.7541]], "relaxed_in": "r²SCAN", "starting_structure": "a calculated one from the Open Quantum Materials Database", "slab": {"atoms": 20, "thickness_A": 14.9, "surface_cell": {"a": 3.38, "b": 7.17, "gamma": 90.0}}}, "ground_state": {"method": "r²SCAN", "program": "dft", "energy_above_hull_meV_per_atom": 17, "magnetic_order": "none"}, "run_times": {"this_property": ["The learned potential PET-OMat, first guess at the structure, which DFT may not use (4 atoms): 7 s on 4 vCPUs (Intel Xeon).", "The learned potential PET-OMat, screening and relaxations of candidate slabs, 3 runs (at most 112 atoms): from 22 s (1 face) to 2.0 min (14 faces) on 16 vCPUs, summing to 3.0 min.", "r²SCAN relaxation in a fixed cell (8 atoms, 121 k-points, cell with vacuum, 4 steps): 17 s on 4 vCPUs (Intel Xeon).", "r²SCAN relaxation in a fixed cell, 3 runs (cell with vacuum): from 68 s (20 atoms, 66 k-points, 5 steps) to 1.8 min (40 atoms, 33 k-points, 6 steps) on 16 vCPUs (Intel Xeon), summing to 4.4 min.", "r²SCAN single point, 5 runs: from 49 s to 2.2 min (both of those: 4 atoms, 2,816 k-points) on 4 vCPUs (Intel Xeon), summing to 6.7 min.", "r²SCAN single point, 3 runs (cell with vacuum): from 93 s (20 atoms, 144 k-points) to 4.2 min (40 atoms, 80 k-points) on 16 vCPUs (Intel Xeon), summing to 7.5 min.", "Together these used 4.4 vCPU-hours.", "These runs were for 4 cuts of its faces together."]}}